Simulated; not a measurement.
{"formula": "CsPb", "space_group": "I4_1/acd", "property": "orbital make-up of the electronic states", "method": {"name": "r²SCAN, with Löwdin's projections of the states", "program": "our DFT code", "known_error": "In our tests on 61 crystals, our DFT code and VASP agreed within 0.05 eV on a centre and 1 point on a share nine times in ten, but another choice of orbitals often changes a share by 10 to 60% of itself, and typically moves a centre by 0.1 eV, or by 0.3 for an early metal's d and 0.7 for a metal's p."}, "notes": ["Our DFT code projects the states on free atoms' orbitals, made orthogonal by Löwdin's method, and our own script averages over energy, so counts and shares are approximate.", "A shell's centre is the mean energy of the middle 80% of its filled states, over all its element's atoms, and its marks are the means around their 10% and 90% points. Its count includes its share of the bonds, so a formally empty shell has one too.", "Energies are from the valence-band top, and states are counted down to −17 eV. A shell may have gaps between its marks, so its centre is a mean and needn't be a level. Weight in a distant band can pull a mark far out, and the centre too.", "The shares of the highest filled and the lowest empty state are means over any states that are degenerate with them. Those within 0.3 eV can differ, since a flatter band nearby can outweigh that state.", "The empty d shell of Cs isn't projected on, so the other atoms' shares take in part of that weight.", "These states are calculated without spin–orbit coupling, which would split Cs 5p and Pb 6p."], "caution": "Some of these results are doubtful; see the notes after them.", "structure": {"origin_choice": 2, "cell": {"a": 12.432, "c": 20.295}, "sites": [["Cs", "16e", 0.1412, 0, 0.25], ["Cs", "16f", 0.1194, 0.3694, 0.125], ["Pb", "32g", 0.0616, 0.1417, 0.4293]], "relaxed_in": "r²SCAN", "starting_structure": "a calculated one from the Open Quantum Materials Database"}, "values": {"filled_shells": {"Cs 5p": {"electrons_per_atom": 6.0, "centre_eV": -10.2, "lower_mark_eV": -10.6, "upper_mark_eV": -9.9}, "Pb 6s": {"electrons_per_atom": 1.7, "centre_eV": -7.61, "lower_mark_eV": -10.2, "upper_mark_eV": -5.9}, "Pb 6p": {"electrons_per_atom": 2.9, "centre_eV": -1.1, "lower_mark_eV": -5.7, "upper_mark_eV": -0.4}}, "shares_within_0.3_eV_of_the_valence_band_top_percent": {"Pb 6p": 91, "Pb 6s": 1, "the rest": 8}, "shares_within_0.3_eV_of_the_conduction_band_bottom_percent": {"Pb 6p": 44, "Pb 6s": 5, "the rest": 51}, "shares_of_the_highest_filled_state_percent": {"Pb 6p": 94, "the rest": 5}, "shares_of_the_lowest_empty_state_percent": {"Pb 6p": 74, "the rest": 26}}, "ground_state": {"method": "r²SCAN", "program": "our DFT code", "energy_above_hull_meV_per_atom": 0, "magnetic_order": "none"}, "notes_on_the_results": {"notes": ["The highest energy at which Cs 5p holds most of the states is −9.46 eV, and the next band begins 2.15 eV above that.", "The rest of the states lies in shells that aren't named, such as most elements' outer s, or in no orbital, as between the atoms. At the conduction-band bottom it is so large that the named shells are a poor description. Most metals' empty p shells aren't projected on, so their neighbours' counts and shares take in part of that weight.", "The remaining notes are on the crystal's structure and ground state.", "The ground state's band edges weren't searched for again with spin–orbit coupling, so its gap with that may be too wide.", "Spin–orbit coupling narrows the gap in r²SCAN little, if at all. In our tests on such compounds of Pb, Bi or Po, that gap was typically 20 to 30% narrower than HSE06's, which may itself be too wide."]}, "run_times": {"this_property": ["Our DFT code, r²SCAN single point with density of states (32 atoms, 3×3×3 k-mesh, 6×6×6 k-mesh for the density of states): 2.2 min on 16 vCPUs (AMD EPYC)."]}}